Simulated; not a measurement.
{"formula": "YMg3Ni", "space_group": "P2_1/m", "property": "Bader charges", "method": {"name": "r²SCAN, with Bader's analysis of the density", "program": "our DFT code", "known_error": "In our tests on over 100 crystals, our DFT code's and VASP's mean charges of an element differed by 0.01 e in the median, and by about 0.3 e at most, in perchlorates, where our DFT code's match a calculation with all the electrons."}, "notes": ["Sites are numbered by element in the order of the structure's list, and are given only where an element's atoms differ by 0.05 e or more.", "A Bader charge is not an oxidation state: in a salt it's usually smaller, and in an alloy it also counts how the atoms share the space.", "Our own script averages the atoms' charges, and gives any maximum of the density on a bond between two like atoms of a non-metal or metalloid to those atoms.", "Electrons between the atoms, as in an electride, count as an atom's unless the density has a maximum there."], "structure": {"cell": {"a": 5.256, "b": 5.79, "c": 7.227, "beta": 105.26}, "sites": [["Y", "2e", 0.1131, 0.25, 0.4047], ["Mg", "2e", 0.0084, 0.25, 0.896], ["Mg", "4f", 0.4795, 0.5021, 0.7898], ["Ni", "2e", 0.6659, 0.25, 0.5338]], "relaxed_in": "r²SCAN", "starting_structure": "a calculated one from the Alexandria database"}, "values": {"mean_charges_e": {"Y": 1.38, "Mg": 0.72, "Ni": -3.55}, "charges_of_unlike_sites_e": {"Mg1": 0.59, "Mg2": 0.79}, "mean_basin_volumes_Å3": {"Y": 18.7, "Mg": 15.3, "Ni": 41.5}}, "ground_state": {"method": "r²SCAN", "program": "our DFT code", "energy_above_hull_meV_per_atom": 22, "magnetic_order": "none"}, "run_times": {"this_property": ["Our DFT code, r²SCAN single point with Bader charges (10 atoms, 420 k-points): 20 s on 16 vCPUs (AMD EPYC)."]}}